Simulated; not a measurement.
{"formula": "Ba2NiTeO6", "space_group": "R-3m", "property": "Raman spectrum", "method": {"name": "harmonic modes at Γ, from force constants by displacements in r²SCAN+U, and Raman tensors by perturbation theory in PBEsol, with Placzek's formula for a powder's areas at 532 nm and 300 K, off resonance", "program": "The DFT code, with our own scripts for the modes, their symmetries and their areas", "known_error": "In our tests on 11 magnets with a gap, ten of them with a U, half of 62 measured Raman lines were met within 1.2%, and nine in ten within 3.8%."}, "notes": ["Strongest means of largest area. Widths aren't calculated, and a narrow line may stand taller.", "At third order the DFT code takes a magnet only in a GGA without a U, whose gap is usually far too narrow, and the response may then be several times too large. So the lines' areas, the permittivity and any longitudinal frequency are unsettled, and nothing that rests on them counts as a value.", "A mode whose frequency is imaginary or zero has no Raman strength.", "Only a few kinds of bond are examined in naming a mode's motion, so it may also stretch others.", "The magnetic order has less symmetry than the atoms, and the modes are averaged over its domains, so any splitting that it causes is left out.", "Scattering by magnons is left out.", "A negative frequency is an imaginary one.", "The values leave out spin–orbit coupling.", "The remaining notes are on the crystal's structure and ground state.", "In our tests on oxides of divalent Mn or Ni, the gap in r²SCAN with a U was mostly too narrow, by up to 1.8 eV.", "r²SCAN+U can choose the wrong magnetic order, or give one to a crystal that really has none."], "caution": "Some of these results are doubtful; see the notes after them.", "values": {"lines_allowed_by_symmetry": 16, "strongest_line_cm-1": null, "strongest_line_percent_of_area": null, "strongest_line_efficiency_1e-9_per_cm_per_sr": null, "total_efficiency_1e-9_per_cm_per_sr": null, "lines": [{"frequency_cm-1": -17, "symmetry": "Eg", "area_percent_of_strongest": null, "kinetic_energy_and_motion": "O 80%"}, {"frequency_cm-1": 87, "symmetry": "A1g", "area_percent_of_strongest": null, "kinetic_energy_and_motion": "Ba 98%"}, {"frequency_cm-1": 100, "symmetry": "Eg", "area_percent_of_strongest": null, "kinetic_energy_and_motion": "Ba 82%, O 17%"}, {"frequency_cm-1": 106, "symmetry": "A1g", "area_percent_of_strongest": null, "kinetic_energy_and_motion": "Ba 98%"}, {"frequency_cm-1": 115, "symmetry": "Eg", "area_percent_of_strongest": null, "kinetic_energy_and_motion": "Ba 99%"}, {"frequency_cm-1": 176, "symmetry": "Eg", "area_percent_of_strongest": null, "kinetic_energy_and_motion": "O 72%, Ni 24%"}, {"frequency_cm-1": 224, "symmetry": "Eg", "area_percent_of_strongest": null, "kinetic_energy_and_motion": "Ni 68%, O 31%; stretches Ni–O"}, {"frequency_cm-1": 252, "symmetry": "A1g", "area_percent_of_strongest": null, "kinetic_energy_and_motion": "Ni 93%"}, {"frequency_cm-1": 364, "symmetry": "Eg", "area_percent_of_strongest": null, "kinetic_energy_and_motion": "O 100%"}, {"frequency_cm-1": 377, "symmetry": "A1g", "area_percent_of_strongest": null, "kinetic_energy_and_motion": "O 99%"}, {"frequency_cm-1": 401, "symmetry": "Eg", "area_percent_of_strongest": null, "kinetic_energy_and_motion": "O 99%"}, {"frequency_cm-1": 465, "symmetry": "A1g", "area_percent_of_strongest": null, "kinetic_energy_and_motion": "O 97%; stretches Ni–O"}, {"frequency_cm-1": 577, "symmetry": "Eg", "area_percent_of_strongest": null, "kinetic_energy_and_motion": "O 99%; stretches Te–O"}, {"frequency_cm-1": 606, "symmetry": "Eg", "area_percent_of_strongest": null, "kinetic_energy_and_motion": "O 100%; stretches Te–O and Ni–O"}, {"frequency_cm-1": 684, "symmetry": "A1g", "area_percent_of_strongest": null, "kinetic_energy_and_motion": "O 100%; stretches Te–O"}, {"frequency_cm-1": 741, "symmetry": "A1g", "area_percent_of_strongest": null, "kinetic_energy_and_motion": "O 99%; stretches Te–O and Ni–O"}], "optical_modes_by_where_symmetry_allows_them": {"Raman": "7A1g + 9Eg", "infrared": "8A2u + 10Eu", "neither Raman nor infrared": "2A1u + 2A2g"}, "mean_electronic_permittivity_in_PBEsol": null}, "structure": {"cell": {"a": 5.815, "c": 28.67}, "sites": [["Ba", "6c", 0, 0, 0.126], ["Ba", "6c", 0, 0, 0.2841], ["Ni", "6c", 0, 0, 0.4062], ["Te", "3a", 0, 0, 0], ["Te", "3b", 0, 0, 0.5], ["O", "18h", 0.1524, 0.8476, 0.4591], ["O", "18h", 0.1557, 0.8443, 0.0391]], "relaxed_in": "r²SCAN+U (U = 2.4 eV on Ni)", "starting_structure": "a measured one from the Crystallography Open Database"}, "ground_state": {"method": "r²SCAN+U", "program": "dft", "energy_above_hull_meV_per_atom": 0, "magnetic_order": "antiferromagnetic"}, "notes_on_the_results": {"notes": ["This crystal's measured lines, matched by symmetry and order, are from Badola et al. (arXiv:2311.08028; at 300 K).", "By the unsettled areas, the line of largest area above 50 cm⁻¹, at 741 cm⁻¹ and of symmetry A1g, has an efficiency of 10044 × 10⁻⁹ per cm and steradian, and 89% of the area of all the lines above 50 cm⁻¹. Together, they have 11233 × 10⁻⁹ per cm and steradian.", "In the vibration at 741 cm⁻¹, with the largest move of an atom taken as 0.1 Å, the first-order changes of length include 0.00 to +0.10 Å for Te–O (1.93 Å long) and −0.10 to 0.00 Å for Ni–O (2.03 to 2.16 Å long, and changing most at 2.03).", "For the three strongest lines by the unsettled areas, the sites with at least 15% of the kinetic energy are: O2 (99%) in the A1g line at 741 cm⁻¹; O1 (100%) in the A1g line at 684 cm⁻¹; O1 (95%) in the A1g line at 465 cm⁻¹. An element's sites are numbered in the structure's order.", "With a least direct gap of only 0.89 eV in PBEsol, the Raman strengths are rough, and in our test a gap of 1.2 eV gave ZnO the wrong strongest line. They grow fast as a gap narrows, so any error in the gap shows in them, and a laser of 2.33 eV that is near the real gap, or above it, gives other strengths, by resonance.", "The lowest frequency is too near zero to tell whether the crystal would distort, since for such a vibration a real one under 29 cm⁻¹ can't be told from an imaginary one.", "Its harmonic spectrum, by frozen waves, has a mode of 22i cm⁻¹ at Γ, so the crystal may distort at 0 K, and all of this is for the undistorted structure."]}, "run_times": {"this_property": ["r²SCAN+U finite-difference Γ-point phonons with their ground state (40 atoms, 16 k-points, spin-polarised): 81 min on 16 vCPUs (AMD EPYC).", "PBEsol single point, 2 runs (40 atoms, 16 k-points, spin-polarised): 19 to 24 s each on 4 vCPUs (AMD EPYC).", "PBEsol single point (40 atoms, 80 k-points, spin-polarised): 18 s on 16 vCPUs (AMD EPYC).", "PBEsol DFPT Raman tensors and χ⁽²⁾ with their ground state (40 atoms, 16 k-points, 72-point k-mesh for the field's response in a reduced basis, spin-polarised): 1.8 h on 32 vCPUs (AMD EPYC).", "PBEsol single point with band energies, 2 runs (40 atoms, 80 k-points, spin-polarised): 50 s (bands at 45 k-points) and 83 s (bands at 101 k-points) on 16 vCPUs (AMD EPYC).", "Together these used 81 vCPU-hours."]}}